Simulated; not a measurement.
{"formula": "Ti4RhPt3", "space_group": "Pm", "property": "electric field gradients and quadrupole couplings", "method": {"name": "r²SCAN", "program": "dft", "known_error": "These runs use's own PAW data, which differ from the ground state's."}, "notes": ["The gradients are for atoms at rest. Vzz is the tensor's principal value of largest size. A coupling is the size of eQVzz/h, for the isotope's tabulated quadrupole moment Q (Stone, IAEA, INDC(NDS)-0833, 2021). A site's number counts its element's sites in the structure's order.", "Spin–orbit coupling is left out, which can move the gradients at and beside Pt. In our tests it moved some heavy elements' by next to nothing, and Bi's in Bi₂Se₃ by over half."], "caution": "Some of these results are doubtful; see the notes after them.", "structure": {"cell": {"a": 5.273, "b": 4.3, "c": 5.591, "beta": 90.13}, "sites": [["Ti", "1a", 0, 0, 0], ["Ti", "1a", 0.2223, 0, 0.5034], ["Ti", "1b", 0.4999, 0.5, 0.8188], ["Ti", "1b", 0.7203, 0.5, 0.3281], ["Rh", "1a", 0.6845, 0, 0.609], ["Pt", "1a", 0.5283, 0, 0.1099], ["Pt", "1b", 0.0182, 0.5, 0.7125], ["Pt", "1b", 0.1991, 0.5, 0.2125]], "relaxed_in": "r²SCAN", "starting_structure": "a guess, made by putting other elements into another crystal's structure, and relaxing or resizing it with learned potentials"}, "values": {"sites": {"Ti1": {"Vzz_1e21_V_per_m2": 3.54, "asymmetry": 0.74, "isotope": "49Ti", "quadrupole_coupling_size_MHz": 21.1, "highest_NQR_line_MHz": 4.26}, "Ti2": {"Vzz_1e21_V_per_m2": 3.72, "asymmetry": 0.52, "isotope": "49Ti", "quadrupole_coupling_size_MHz": 22.2, "highest_NQR_line_MHz": 4.63}, "Ti3": {"Vzz_1e21_V_per_m2": 3.82, "asymmetry": 0.78, "isotope": "49Ti", "quadrupole_coupling_size_MHz": 22.8, "highest_NQR_line_MHz": 4.58}, "Ti4": {"Vzz_1e21_V_per_m2": 3.45, "asymmetry": 0.88, "isotope": "49Ti", "quadrupole_coupling_size_MHz": 20.6, "highest_NQR_line_MHz": 4.04}, "Rh": {"Vzz_1e21_V_per_m2": 4.05, "asymmetry": 0.54}, "Pt1": {"Vzz_1e21_V_per_m2": 9.23, "asymmetry": 0.31, "Vzz_axis": "at 80° to its shortest bond (to Ti)"}, "Pt2": {"Vzz_1e21_V_per_m2": 17.3, "asymmetry": 0.14, "Vzz_axis": "at 87° to its shortest bond (to Ti)"}, "Pt3": {"Vzz_1e21_V_per_m2": 15.9, "asymmetry": 0.1, "Vzz_axis": "at 85° to its shortest bond (to Ti)"}}}, "ground_state": {"method": "r²SCAN", "program": "dft", "energy_above_hull_meV_per_atom": 9, "magnetic_order": "none"}, "notes_on_the_results": {"notes": ["By Löwdin's projections in the DFT code, Pt1's d orbitals hold 8.89 electrons, and dxy + dx²−y² − (dxz + dyz)/2 − dz² is −0.04, with z along the axis of Vzz; Pt2's d orbitals hold 8.89 electrons, and dxy + dx²−y² − (dxz + dyz)/2 − dz² is −0.05, with z along the axis of Vzz; Pt3's d orbitals hold 8.91 electrons, and dxy + dx²−y² − (dxz + dyz)/2 − dz² is −0.05, with z along the axis of Vzz. These counts move charge from anions to cations, so they compare only between sites with like neighbours, and to about 0.03 electron. A positive imbalance makes Vzz more positive, but uneven p orbitals, which aren't counted, often outweigh it.", "The gradient at Pt1, Pt2 and Pt3 is what is left of large parts that cancel.", "At Ti1, Ti2, Ti3, Ti4 and Rh, a coarser mesh of k-points may change the gradient by up to a quarter, or by 0.04 × 10²¹ V/m² where it is small.", "We haven't compared a gradient at Pt1, Pt2 and Pt3 with measurement, so the known error doesn't cover it.", "Where the asymmetry is near 1, Vzz's sign and axis say little."]}, "run_times": {"this_property": ["r²SCAN single point with electric field gradients (8 atoms, 3,080 k-points): 2.5 min on 16 vCPUs (Intel Xeon).", "r²SCAN single point with electric field gradients on a coarser k-mesh as a check (8 atoms, 1,440 k-points): 76 s on 4 vCPUs (Intel Xeon).", "r²SCAN single point (8 atoms, 672 k-points): 29 s on 16 vCPUs (AMD EPYC).", "Together these used 52 vCPU-minutes."]}}